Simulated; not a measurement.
{"formula": "PbTeF6", "space_group": "P2_1/c", "property": "orbital make-up of the electronic states", "method": {"name": "r²SCAN, with Löwdin's projections of the states", "program": "our DFT code", "known_error": "In our tests on 61 crystals, our DFT code and VASP agreed within 0.05 eV on a centre and 1 point on a share nine times in ten, but another choice of orbitals often changes a share by 10 to 60% of itself, and typically moves a centre by 0.1 eV, or by 0.3 for an early metal's d and 0.7 for a metal's p."}, "notes": ["Our DFT code projects the states on free atoms' orbitals, made orthogonal by Löwdin's method, and our own script averages over energy, so counts and shares are approximate.", "A shell's centre is the mean energy of the middle 80% of its filled states, over all its element's atoms, and its marks are the means around their 10% and 90% points. Its count includes its share of the bonds, so a formally empty shell has one too.", "What a shell has below the lowest energy that is counted, as in the 2s bands of N, O and F, is left out, so its count can be short.", "Energies are from the valence-band top, and states are counted down to −12 eV, or −17 for Pb 6s and Te 5s. A shell may have gaps between its marks, so its centre is a mean and needn't be a level. Weight in a distant band can pull a mark far out, and the centre too.", "The shares of the highest filled and the lowest empty state are means over any states that are degenerate with them. Those within 0.3 eV can differ, since a flatter band nearby can outweigh that state.", "The rest of the states lies in shells that aren't named, such as most elements' outer s, or in no orbital, as between the atoms.", "These states are calculated without spin–orbit coupling, which would split Pb 6p and Te 5p.", "The remaining notes are on the crystal's structure and ground state.", "Without spin–orbit coupling, the gap in r²SCAN of a halide of Tl or Pb is typically about 10% too narrow.", "With spin–orbit coupling a gap in r²SCAN is usually too narrow, so it needn't be nearer the real one than the gap without."], "caution": "The crystal's structure or ground state is in some doubt; see the notes after the results.", "structure": {"cell": {"a": 4.616, "b": 12.815, "c": 8.469, "beta": 101.8}, "sites": [["Pb", "4e", 0.145, 0.0047, 0.3034], ["Te", "4e", 0.4387, 0.7247, 0.5327], ["F", "4e", 0.1803, 0.6034, 0.4621], ["F", "4e", 0.2002, 0.1821, 0.4401], ["F", "4e", 0.244, 0.6888, 0.8367], ["F", "4e", 0.2795, 0.5323, 0.0833], ["F", "4e", 0.3045, 0.1201, 0.8397], ["F", "4e", 0.3822, 0.1726, 0.1333]], "relaxed_in": "r²SCAN", "starting_structure": "a calculated one from the Materials Project"}, "values": {"filled_shells": {"Pb 6s": {"electrons_per_atom": 1.9, "centre_eV": -4.35, "lower_mark_eV": -6.7, "upper_mark_eV": -0.6}, "Pb 6p": {"electrons_per_atom": 0.6, "centre_eV": -3.24, "lower_mark_eV": -5.3, "upper_mark_eV": -1.0}, "Te 5s": {"electrons_per_atom": 1.6, "centre_eV": -7.67, "lower_mark_eV": -10.5, "upper_mark_eV": -0.4}, "Te 5p": {"electrons_per_atom": 1.5, "centre_eV": -4.84, "lower_mark_eV": -6.1, "upper_mark_eV": -0.7}, "F 2p": {"electrons_per_atom": 5.6, "centre_eV": -3.15, "lower_mark_eV": -5.7, "upper_mark_eV": -1.6}}, "shares_within_0.3_eV_of_the_valence_band_top_percent": {"F 2p": 60, "Te 5s": 18, "Te 5p": 10, "Pb 6s": 9, "Pb 6p": 1, "the rest": 2}, "shares_within_0.3_eV_of_the_conduction_band_bottom_percent": {"Te 5p": 37, "Pb 6p": 36, "F 2p": 13, "Te 5s": 2, "the rest": 12}, "shares_of_the_highest_filled_state_percent": {"F 2p": 57, "Te 5s": 18, "Pb 6s": 13, "Te 5p": 9, "Pb 6p": 2, "the rest": 1}, "shares_of_the_lowest_empty_state_percent": {"Te 5p": 38, "Pb 6p": 35, "F 2p": 14, "Te 5s": 2, "the rest": 12}}, "ground_state": {"method": "r²SCAN", "program": "our DFT code", "energy_above_hull_meV_per_atom": 0, "magnetic_order": "none"}, "notes_on_the_results": {"notes": ["The remaining notes are on the crystal's structure and ground state.", "The ground state's band edges weren't searched for again with spin–orbit coupling, so its gap with that may be too wide."]}, "run_times": {"this_property": ["Our DFT code, r²SCAN single point with density of states (32 atoms, 54 k-points, 420-point k-mesh for the density of states): 68 s on 16 vCPUs (AMD EPYC)."]}}